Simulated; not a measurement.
{"formula": "CsMnSb", "space_group": "P4/nmm", "property": "Mössbauer parameters", "of": {"nucleus": "121Sb"}, "method": {"name": "r²SCAN+rVV10", "program": "dft", "known_error": "In our tests its isomer shifts missed 16 measured ones by 0.5 mm/s on average, and its quadrupole couplings missed 83 measured ones of various elements, three of them Sb's, by 10% in the median."}, "notes": ["The parameters are for atoms at rest. Velocities are for the γ ray of 37.13 keV. The coupling is eQVzz, for the ground level's tabulated quadrupole moment Q of −543 mb (Stone, IAEA, INDC(NDS)-0833, 2021).", "The hyperfine field rests on the calculated magnetic order, leaves out its orbital and dipolar parts, and isn't given as a value. At Sb in Pd₂MnSb it was 15% too large (Phys. Rev. C 13, OSTI 7362589).", "The isomer shift is against InSb, from the density at the nucleus by a straight line that is fitted to the measured shifts of 16 sites. In our tests that line put InSb itself at +0.47 mm/s, and not at zero. How well it ranks similar crystals hasn't been tested.", "Spin–orbit coupling is left out, which can move the gradients at and beside Sb. In our tests it moved some heavy elements' by next to nothing, and Bi's in Bi₂Se₃ by over half.", "The gradients are those of the magnetic state, whose order, uneven filling of the orbitals or slight distortion can give a site a gradient or an asymmetry that the structure's symmetry forbids.", "The remaining notes are on the crystal's structure and ground state.", "Without a U, the gap in r²SCAN+rVV10 of a compound with moments on an open d shell can be several times too narrow.", "With spin–orbit coupling a gap in r²SCAN+rVV10 is usually too narrow, so it needn't be nearer the real one than the gap without.", "r²SCAN+rVV10 can choose the wrong magnetic order, or give one to a crystal that really has none."], "values": {"sites": {"Sb": {"isomer_shift_mm_per_s": 1.3, "quadrupole_coupling_mm_per_s": 0.49, "Vzz_1e21_V_per_m2": -1.12, "asymmetry": 0, "Vzz_axis": "along c", "contact_hyperfine_field_T": null}}}, "structure": {"origin_choice": 2, "cell": {"a": 4.726, "c": 8.914}, "sites": [["Cs", "2c", 0.25, 0.25, 0.358], ["Mn", "2a", 0.75, 0.25, 0], ["Sb", "2c", 0.25, 0.25, 0.8306]], "relaxed_in": "r²SCAN+rVV10", "starting_structure": "a calculated one from the Materials Project"}, "ground_state": {"method": "r²SCAN+rVV10", "program": "dft", "energy_above_hull_meV_per_atom": 0, "magnetic_order": "antiferromagnetic"}, "notes_on_the_results": {"notes": ["At Sb the calculation gives a contact hyperfine field of zero.", "By Löwdin's projections, Sb's valence shell holds 1.63 s and 4.21 p electrons, of which the p orbital along the axis of Vzz holds 1.43 electrons, and the two across it 1.39 each on average. These counts move charge from anions to cations, so they compare only between sites with like neighbours, and to about 0.03 electron. In our tests an imbalance of under 0.2 electron followed the gradient poorly. In a few test crystals an s electron was worth about −19 mm/s of shift, and a p electron +1."]}, "run_times": {"this_property": ["r²SCAN+rVV10 single point with electric field gradients (12 atoms, 128 k-points, spin-polarised): 28 s on 16 vCPUs (AMD EPYC).", "r²SCAN+rVV10 single point (12 atoms, 128 k-points, spin-polarised): 24 s on 16 vCPUs (AMD EPYC).", "Together these used 14 vCPU-minutes."]}}